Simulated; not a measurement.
{"formula": "SrCl2F8", "space_group": "I422", "property": "Bader charges", "method": {"name": "r²SCAN, with Bader's analysis of the density", "program": "our DFT code", "known_error": "In our tests on over 100 crystals, our DFT code's and VASP's mean charges of an element differed by 0.01 e in the median, and by about 0.3 e at most, in perchlorates, where our DFT code's match a calculation with all the electrons."}, "notes": ["A Bader charge is not an oxidation state: in a salt it's usually smaller, and in an alloy it also counts how the atoms share the space.", "Our own script averages the atoms' charges, and gives any maximum of the density on a bond between two like atoms of a non-metal or metalloid to those atoms.", "The remaining notes are on the crystal's structure and ground state.", "The gap of a halide in r²SCAN is typically 25 to 35% too narrow, by our tests."], "structure": {"cell": {"a": 5.768, "c": 10.531}, "sites": [["Sr", "2a", 0, 0, 0], ["Cl", "4d", 0, 0.5, 0.25], ["F", "16k", 0.1526, 0.3384, 0.8722]], "relaxed_in": "r²SCAN", "starting_structure": "a calculated one from the Alexandria database"}, "values": {"mean_charges_e": {"Sr": 1.77, "Cl": 1.25, "F": -0.53}, "mean_basin_volumes_Å3": {"Sr": 16.8, "Cl": 13.7, "F": 15.1}}, "ground_state": {"method": "r²SCAN", "program": "our DFT code", "energy_above_hull_meV_per_atom": 33, "magnetic_order": "none"}, "notes_on_the_results": {"notes": ["The basins leave out 6% of the cell, where the density is under 0.001 electrons per bohr³."]}, "run_times": {"this_property": ["Our DFT code, r²SCAN single point with Bader charges (11 atoms, 245 k-points): 19 s on 4 vCPUs (Intel Xeon)."]}}